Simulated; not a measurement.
{"formula": "CaPb(BO3)2", "space_group": "R-3", "property": "orbital make-up of the electronic states", "method": {"name": "r²SCAN, with Löwdin's projections of the states", "program": "our DFT code", "known_error": "In our tests on 61 crystals, our DFT code and VASP agreed within 0.05 eV on a centre and 1 point on a share nine times in ten, but another choice of orbitals often changes a share by 10 to 60% of itself, and typically moves a centre by 0.1 eV, or by 0.3 for an early metal's d and 0.7 for a metal's p."}, "notes": ["Our DFT code projects the states on free atoms' orbitals, made orthogonal by Löwdin's method, and our own script averages over energy, so counts and shares are approximate.", "A shell's centre is the mean energy of the middle 80% of its filled states, over all its element's atoms, and its marks are the means around their 10% and 90% points. Its count includes its share of the bonds, so a formally empty shell has one too.", "What a shell has below the lowest energy that is counted, as in the 2s bands of N, O and F, is left out, so its count can be short.", "Energies are from the valence-band top, and states are counted down to −12 eV, or −17 for Pb 6s. A shell may have gaps between its marks, so its centre is a mean and needn't be a level. Weight in a distant band can pull a mark far out, and the centre too.", "The shares of the highest filled and the lowest empty state are means over any states that are degenerate with them. Those within 0.3 eV can differ, since a flatter band nearby can outweigh that state.", "The rest of the states lies in shells that aren't named, such as most elements' outer s, or in no orbital, as between the atoms. Most metals' empty p shells aren't projected on, so their neighbours' counts and shares take in part of that weight.", "The empty d shell of Ca is projected on for the shares, and not for the counts.", "The d shell of Ca is wide enough to take in part of the neighbours' states, so its weight in the filled states can be too high.", "These states are calculated without spin–orbit coupling, which would split Pb 6p.", "The remaining notes are on the crystal's structure and ground state.", "The gap in r²SCAN is typically 20 to 30% too narrow, by our tests."], "values": {"filled_shells": {"Pb 6s": {"electrons_per_atom": 0.9, "centre_eV": -7.45, "lower_mark_eV": -8.2, "upper_mark_eV": -3.1}, "Pb 6p": {"electrons_per_atom": 0.9, "centre_eV": -4.26, "lower_mark_eV": -6.0, "upper_mark_eV": -1.6}, "B 2p": {"electrons_per_atom": 1.0, "centre_eV": -4.11, "lower_mark_eV": -5.6, "upper_mark_eV": -2.4}, "O 2p": {"electrons_per_atom": 5.0, "centre_eV": -2.55, "lower_mark_eV": -5.6, "upper_mark_eV": -0.5}}, "shares_within_0.3_eV_of_the_valence_band_top_percent": {"O 2p": 96, "Ca 3d": 1, "the rest": 2}, "shares_within_0.3_eV_of_the_conduction_band_bottom_percent": {"O 2p": 41, "Pb 6s": 37, "B 2p": 4, "the rest": 18}, "shares_of_the_highest_filled_state_percent": {"O 2p": 97, "Pb 6s": 1, "the rest": 2}, "shares_of_the_lowest_empty_state_percent": {"O 2p": 38, "Pb 6s": 33, "B 2p": 2, "the rest": 27}}, "structure": {"cell": {"a": 4.952, "c": 16.475}, "sites": [["Ca", "3a", 0, 0, 0], ["Pb", "3b", 0, 0, 0.5], ["B", "6c", 0, 0, 0.2418], ["O", "18f", 0.0123, 0.2838, 0.2442]], "relaxed_in": "r²SCAN", "starting_structure": "a calculated one, made by putting other elements into a structure from the Materials Project or the Crystallography Open Database and relaxing it with the learned potential PET-OMat"}, "ground_state": {"method": "r²SCAN", "program": "our DFT code", "energy_above_hull_meV_per_atom": 0, "magnetic_order": "none"}, "run_times": {"this_property": ["Our DFT code, r²SCAN single point with density of states, 2 runs (10 atoms, 6×6×6 k-mesh, 14×14×14 k-mesh for the density of states): 14 s each on 16 vCPUs (Intel Xeon).", "Of these, the runs added for the analysis of the shells (methods run: r²SCAN) used 3.7 vCPU-minutes.", "Of these, the runs added for the analysis of the band edges (methods run: r²SCAN) used 3.7 vCPU-minutes.", "A calculation may also rest on runs that weren't added for it."]}}